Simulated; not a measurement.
{"formula": "RbCu2VS4", "space_group": "Ama2", "property": "relaxed structure and ground state", "method": {"name": "PBE0", "program": "dft", "in_general": "The crystal is relaxed with density functional theory in a plane-wave PAW code, using PBE0, a hybrid functional with a quarter of exact exchange, with spin. DFT starts from a learned potential's guess (PET-MAD or PET-OMat) where that lies near the starting structure, and from the starting structure too where the guess goes far. A few collinear magnetic orders are tried wherever a moment survives, and the relaxation keeps the starting symmetry unless such an order lowers it. All this is at 0 K, for perfectly ordered crystals, without zero-point energy, spin–orbit coupling, a Hubbard U or long-range dispersion forces. Here r²SCAN relaxes each crystal first and searches its magnetic orders. PBE0 then relaxes it again on a coarser k-mesh, and its energy is corrected to the usual mesh by the change that r²SCAN shows between the two. In HSE06, where we tested it, that leaves an error of about 2 meV per atom in an insulator, and up to 20 in a metal. Where both functionals give a crystal no moments and a gap of over 0.15 eV, and r²SCAN shows that the coarser mesh displaces its structure, that is corrected in the same way.", "caveats": ["Here k is in the reciprocal axes of the conventional cell. PBE0 is meant for wide gaps. In our tests, those that it put under 5 eV were 0.5 eV too wide on average, though ZnO's and AgCl's were a little too narrow."]}, "structure": {"cell": {"a": 7.524, "b": 18.583, "c": 5.439}, "sites": [["Rb", "4b", 0.25, 0.1827, 0], ["Cu", "4a", 0, 0, 0.2581], ["Cu", "4b", 0.25, 0.396, 0.2414], ["V", "4b", 0.25, 0.3943, 0.7417], ["S", "4b", 0.25, 0.3011, 0.513], ["S", "4b", 0.25, 0.4916, 0.5129], ["S", "8c", 0.0148, 0.3933, 0.9703]], "relaxed_in": "PBE0", "starting_structure": "a measured one from the Crystallography Open Database", "before_relaxation": {"space_group": "Ama2", "cell": {"a": 7.382, "b": 18.187, "c": 5.413}, "sites": [["Rb", "4b", 0.25, 0.1822, 0], ["Cu", "4a", 0, 0, 0.2703], ["Cu", "4b", 0.25, 0.3943, 0.2479], ["V", "4b", 0.25, 0.3911, 0.7486], ["S", "4b", 0.25, 0.296, 0.5118], ["S", "4b", 0.25, 0.4924, 0.5159], ["S", "8c", 0.0076, 0.3908, 0.9807]]}}, "values": {"volume_Å3_per_atom": 23.76, "density_g_per_cm3": 3.42, "band_gap_eV": 2.92, "least_direct_gap_eV": 3.0, "magnetic_order": "none"}, "measured": ["Measured at an unlisted temperature: a = 7.382 Å, b = 18.187 Å and c = 5.413 Å (Tillinski et al., Acta Crystallographica C, 2001; COD 2011900). The relaxed volume is 4.6% larger. In the measured cell, the relaxed fractional coordinates put every atom within 0.11 Å of its measured place."], "notes_on_the_results": {"notes": ["Relaxed RbCu₂VS₄: space group Ama2, 16 atoms in the primitive cell, 23.76 Å³ per atom, 3.42 g/cm³", "Neighbours: Rb has 9 S at 3.44 to 3.78 Å [2 more S at 4.30 Å]. Cu1 and Cu2 have 4 S at 2.30 to 2.31 Å and 2 V at 2.72 Å [CuS₄ tetrahedron, angles 100 to 120°]. V has 4 S (1 at 2.13, 2 at 2.16 and 1 at 2.19 Å) and 4 Cu at 2.72 Å [VS₄ tetrahedron]. S1 has 1 V at 2.13 Å, 1 Cu at 2.30 Å (V–S–Cu 76°) and 4 Rb (1 at 3.44, 1 at 3.55 and 2 at 3.77 Å). S2 has 1 V at 2.19 Å, 3 Cu at 2.31 Å and 1 Rb at 3.55 Å. S3 has 1 V at 2.16 Å, 2 Cu at 2.30 Å and 2 Rb at 3.54 and 3.78 Å. The shortest Cu–Cu distance is 3.76 Å.", "Formation energy: −0.966 eV per atom, from bcc Rb (space group Im-3m), fcc Cu (space group Fm-3m), bcc V (space group Im-3m) and orthorhombic S₈ (space group Fddd).", "Magnetism: no moments.", "r²SCAN had relaxed the crystal to 22.95 Å³ per atom.", "Band gap (PBE0): 2.92 eV, indirect, from the zone-boundary point k = (0, 0.5, 0.5) to Γ. The least direct gap is 3.00 eV, at the zone-boundary point k = (0, 0.5, 0.5). On this structure r²SCAN's gap is 1.30 eV, and its least direct gap is 1.42 eV. Here k is in the reciprocal axes of the conventional cell. PBE0 is meant for wide gaps. In our tests, those that it put under 5 eV were 0.5 eV too wide on average, though ZnO's and AgCl's were a little too narrow."]}, "run_times": {"this_calculation": ["r²SCAN single point, 4 runs (16 atoms): from 18 s (36 k-points) to 53 s (160 k-points) on 4 vCPUs (Intel Xeon), summing to 2.5 min.", "r²SCAN relaxation (16 atoms, 36 k-points, 5 steps): 8 s on 16 vCPUs (AMD EPYC).", "PBE0 relaxation (16 atoms, 36 k-points, 5 steps): 84 s on 16 vCPUs (AMD EPYC).", "r²SCAN single point with band energies (16 atoms, 24 k-points, bands at 48 k-points): 14 s on 16 vCPUs (Intel Xeon).", "r²SCAN single point with band energies (16 atoms, 24 k-points, bands at 25 k-points): 25 s on 4 vCPUs (Intel Xeon).", "PBE0 single point with band energies (16 atoms, 48 k-points, bands at 1 k-point): 81 s on 16 vCPUs (AMD EPYC).", "Together these used 62 vCPU-minutes."]}}